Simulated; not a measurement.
{"formula": "LaYPd4Sn2", "space_group": "P-6m2", "property": "Mössbauer parameters", "of": {"nucleus": "119Sn"}, "method": {"name": "r²SCAN", "program": "dft", "known_error": "In our tests its isomer shifts missed 27 measured ones by 0.12 mm/s on average, and its splittings were typically a quarter off, and too large for tin(II)."}, "notes": ["The parameters are for atoms at rest. Velocities are for the γ ray of 23.87 keV. The splitting has the sign of eQVzz, for the excited level's tabulated quadrupole moment Q of −132 mb (Stone, IAEA, INDC(NDS)-0833, 2021).", "The isomer shift is against CaSnO₃ or SnO₂, from the density at the nucleus by a straight line that is fitted to the measured shifts of 27 sites. How well it ranks similar crystals hasn't been tested.", "Spin–orbit coupling is left out, which can move the gradients at and beside Sn. In our tests it moved some heavy elements' by next to nothing, and Bi's in Bi₂Se₃ by over half."], "values": {"sites": {"Sn": {"isomer_shift_mm_per_s": 1.66, "quadrupole_splitting_mm_per_s": -1.18, "Vzz_1e21_V_per_m2": 14.2, "asymmetry": 0, "Vzz_axis": "along c"}}}, "structure": {"cell": {"a": 4.613, "c": 9.151}, "sites": [["La", "1a", 0, 0, 0], ["Y", "1d", "1/3", "2/3", 0.5], ["Pd", "2g", 0, 0, 0.338], ["Pd", "2h", "1/3", "2/3", 0.1773], ["Sn", "2i", "2/3", "1/3", 0.2668]], "relaxed_in": "r²SCAN", "starting_structure": "a calculated one from the Open Quantum Materials Database"}, "ground_state": {"method": "r²SCAN", "program": "dft", "energy_above_hull_meV_per_atom": 19, "magnetic_order": "none"}, "notes_on_the_results": {"notes": ["By Löwdin's projections, Sn's valence shell holds 1.37 s and 2.96 p electrons, of which the p orbital along the axis of Vzz holds 0.91 electrons, and the two across it 1.02 each on average. These counts move charge from anions to cations, so they compare only between sites with like neighbours, and to about 0.03 electron. In our tests an imbalance of under 0.2 electron followed the gradient poorly. In a few test crystals an s electron was worth about +3.6 mm/s of shift, and a p electron −0.4."]}, "run_times": {"this_property": ["r²SCAN single point with electric field gradients (8 atoms, 2,916 k-points): 23 s on 16 vCPUs (AMD EPYC).", "r²SCAN single point with electric field gradients (8 atoms, 1,372 k-points): 33 s on 4 vCPUs (AMD EPYC).", "r²SCAN single point (8 atoms, 726 k-points): 33 s on 4 vCPUs (AMD EPYC).", "Together these used 11 vCPU-minutes."]}}